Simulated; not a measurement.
{"formula": "HfTiSn", "space_group": "P6_3/mmc", "property": "orbital make-up of the electronic states", "method": {"name": "r²SCAN, with Löwdin's projections of the states", "program": "our DFT code", "known_error": "In our tests on 61 crystals, our DFT code and VASP agreed within 0.05 eV on a centre and 1 point on a share nine times in ten, but another choice of orbitals often changes a share by 10 to 60% of itself, and typically moves a centre by 0.1 eV, or by 0.3 for an early metal's d and 0.7 for a metal's p."}, "notes": ["Our DFT code projects the states on free atoms' orbitals, made orthogonal by Löwdin's method, and our own script averages over energy, so counts and shares are approximate.", "A shell's centre is the mean energy of the middle 80% of its filled states, over all its element's atoms, and its marks are the means around their 10% and 90% points. Its count includes its share of the bonds, so a formally empty shell has one too.", "Energies are from the Fermi level, and states are counted down to −17 eV. A shell may have gaps between its marks, so its centre is a mean and needn't be a level. Weight in a distant band can pull a mark far out, and the centre too.", "Densities of states are of both spins, and are converged to about 5%, except beside narrow peaks and in dips. Those at the Fermi level are averaged over about 0.1 eV, so beside a steep edge they take in its tail.", "The rest of the states lies in shells that aren't named, such as most elements' outer s, or in no orbital, as between the atoms. Most metals' empty p shells aren't projected on, so their neighbours' counts and shares take in part of that weight.", "These states are calculated without spin–orbit coupling, which would split Hf 5d and Sn 5p."], "caution": "The crystal's structure or ground state is in some doubt; see the notes after the results.", "structure": {"cell": {"a": 4.827, "c": 5.838}, "sites": [["Hf", "2a", 0, 0, 0], ["Ti", "2c", "1/3", "2/3", 0.25], ["Sn", "2d", "1/3", "2/3", 0.75]], "relaxed_in": "r²SCAN", "starting_structure": "a calculated one from the Alexandria database"}, "values": {"filled_shells": {"Hf 5d": {"electrons_per_atom": 3.2, "centre_eV": -1.82, "lower_mark_eV": -5.4, "upper_mark_eV": -0.4}, "Ti 3d": {"electrons_per_atom": 3.0, "centre_eV": -1.48, "lower_mark_eV": -4.2, "upper_mark_eV": -0.3}, "Sn 5s": {"electrons_per_atom": 1.3, "centre_eV": -8.37, "lower_mark_eV": -9.4, "upper_mark_eV": -5.9}, "Sn 5p": {"electrons_per_atom": 3.1, "centre_eV": -3.22, "lower_mark_eV": -5.2, "upper_mark_eV": -1.6}}, "states_at_the_fermi_level_per_eV_per_atom": 0.22, "mean_states_per_eV_per_atom_in_ranges_from_the_fermi_level": {"−1.5 to 0 eV": 0.85, "−0.3 to 0 eV": 0.72, "0 to 0.3 eV": 0.31, "0 to 1.5 eV": 1.01}, "shares_at_the_fermi_level_percent": {"Ti 3d": 47, "Hf 5d": 39, "Sn 5p": 5, "Sn 5s": 1, "the rest": 8}, "states_at_the_fermi_level_per_eV_per_atom_of_its_element": {"Hf 5d": 0.26, "Ti 3d": 0.31, "Sn 5s": 0.005, "Sn 5p": 0.033}}, "ground_state": {"method": "r²SCAN", "program": "our DFT code", "energy_above_hull_meV_per_atom": 52, "magnetic_order": "antiferromagnetic", "kind_of_order_is_decided_in_this_method": false}, "notes_on_the_results": {"notes": ["Within 1.5 eV of the Fermi level the density of states, per eV and atom and averaged over about 0.1 eV, is highest (1.62) at +0.85 eV. Within 1.5 eV of the Fermi level it is lowest (0.15) at +0.05 eV.", "The remaining notes are on the crystal's structure and ground state.", "The magnetic order is undecided, since the lowest states are too close to rank with confidence. Only some starts reach its moments, and DFT often gives such a metal moments that the real one lacks, so this one's may not be real."]}, "run_times": {"this_property": ["Our DFT code, r²SCAN single point with density of states (6 atoms, 486 k-points, 2,816-point k-mesh for the density of states, spin-polarised): 49 s on 16 vCPUs (AMD EPYC)."]}}